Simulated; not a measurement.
{"formula": "H2SeO3", "space_group": "P2_12_12_1", "property": "effective masses", "method": {"name": "r²SCAN+rVV10 without spin–orbit coupling or phonons, as the bare bands' conductivity masses, averaged over each edge's carriers at 300 K", "program": "The DFT code and BoltzTraP2 26.3.1"}, "notes": ["A carrier's mass is the harmonic mean over directions.", "The distance to the next band is the least at one k-point, among the states within 0.1 eV of the edge.", "Coordinates of k are in the reciprocal axes of the conventional cell.", "The remaining notes are on the crystal's structure and ground state.", "In a crystal of molecules, the gap in r²SCAN+rVV10 was typically 35 to 45% narrower than by G₀W₀ in our tests."], "caution": "Some of these results are doubtful; see the notes after them.", "values": {"electron_mass_mₑ": 1.5, "electron_masses_by_direction_mₑ": {"along c": 0.96, "along a": 2.1, "along b": 2.4}, "electron_density_of_states_mass_mₑ": 2.5, "effective_density_of_conduction_states_at_300_K_per_cm3": 9.8e+19, "conduction_bottom_at": "near k = (0, 0.44, 0)", "distance_to_the_next_conduction_band_eV": 0.0, "hole_mass_mₑ": 3.1, "hole_masses_by_direction_mₑ": {"along c": 2.1, "along b": 2.7, "along a": 7.2}, "hole_density_of_states_mass_mₑ": 5.3, "effective_density_of_valence_states_at_300_K_per_cm3": 3.1e+20, "valence_top_at": "near k = (0.28, 0, 0)", "distance_to_the_next_valence_band_eV": 0.0}, "structure": {"cell": {"a": 5.063, "b": 5.756, "c": 8.999}, "sites": [["H", "4a", 0.06, 0.0548, 0.3682], ["H", "4a", 0.0953, 0.822, 0.7016], ["Se", "4a", 0.1374, 0.5057, 0.5399], ["O", "4a", 0.109, 0.8006, 0.5899], ["O", "4a", 0.1111, 0.8779, 0.8719], ["O", "4a", 0.1223, 0.5781, 0.1697]], "relaxed_in": "r²SCAN+rVV10", "starting_structure": "a calculated one from the Materials Project"}, "ground_state": {"method": "r²SCAN+rVV10", "program": "dft", "energy_above_hull_meV_per_atom": 0, "magnetic_order": "none"}, "notes_on_the_results": {"on_the_method": {"known_error": "We have no test on crystals of molecules or on bands as narrow as its holes', whose masses depend strongly on the functional, and whose real carriers often hop as small polarons."}}, "run_times": {"this_property": ["r²SCAN+rVV10 single point with band energies, 5 runs (24 atoms, 36 k-points): from 9 s (bands at 48 k-points) to 34 s (bands at 320 k-points) on 16 vCPUs (AMD EPYC), summing to 1.8 min.", "r²SCAN+rVV10 single point with band energies (24 atoms, 36 k-points, bands at 2 k-points): 13 s on 4 vCPUs (AMD EPYC).", "BoltzTraP2, band interpolation and Boltzmann transport (24 atoms, 8 bands, 519 irreducible k-points): 5 s on 4 vCPUs (Intel Xeon).", "Together these used 29 vCPU-minutes."]}}